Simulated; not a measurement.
{"formula": "Al2O3", "space_group": "Pna2_1", "property": "point defect", "of": {"defect": "Ti on Al's site", "site": ["Al", "4a", 0.1732, 0.0305, 0]}, "method": {"name": "r²SCAN supercell at one k-point, searched from several starting structures in PBEsol, relaxed in VASP, given its energies by single points in our DFT code, corrected for its size, and set against HSE06's band edges", "program": "VASP 6.6.1 for the supercells' structures, with our DFT code for their energies, our DFT code for the band edges and the permittivity, and pydefect 0.10.1 for the correction", "known_error": "Twenty donors' levels were 0.15 eV from measured ones on average, but the seven deeper than 0.1 eV were 0.4 off and the worst 1.4; formation energies were 0.5 eV off for Schottky and Frenkel pairs, nearly all in halides, and a like calculation of neutral oxygen vacancies was 0.8 eV off. All those tests but the oxygen vacancies' had VASP's energies for the supercells, and not our DFT code's. The cells weren't relaxed again in our DFT code, which would usually change the energies only slightly. A capture's relaxation and emission peak are more sensitive to that."}, "notes": ["Where Ti has a partly filled d or f shell, its levels are less sure, since r²SCAN misplaces such a shell.", "Each charge's spin was chosen in PBEsol, at a k-point that splits degenerate levels, so a higher one may be the true one. Only the nearest neighbours are listed, so longer bonds may be left out. HSE06 often makes so wide a gap too narrow, by a few tenths of an eV or, in the widest, by over 2 eV, so levels may lie further from one edge or both than is given, and one just inside the true gap may be missed. The edges' error also passes into the formation energies of charged states, and of those with a shallow or localised carrier.", "The remaining notes are on the crystal's structure and ground state.", "A real form can lie above another if it is made at high pressure or temperature. DFT can also misrank two forms, as r²SCAN puts rutile above anatase, and hcp Co above bcc.", "The gap in r²SCAN is typically 20 to 30% too narrow, by our tests."], "caution": "Some of these results are doubtful; see the notes after them.", "structure": {"cell": {"a": 4.837, "b": 8.312, "c": 8.937}, "sites": [["Al", "4a", 0.1732, 0.0305, 0], ["Al", "4a", 0.1837, 0.66, 0.0098], ["Al", "4a", 0.1861, 0.346, 0.7881], ["Al", "4a", 0.177, 0.3476, 0.2007], ["O", "4a", 0.0204, 0.8243, 0.1288], ["O", "4a", 0.0216, 0.4881, 0.6353], ["O", "4a", 0.0186, 0.1685, 0.1411], ["O", "4a", 0.1567, 0.6686, 0.3742], ["O", "4a", 0.157, 0.999, 0.4054], ["O", "4a", 0.1567, 0.3388, 0.3997]], "relaxed_in": "r²SCAN", "starting_structure": "a measured one from the Crystallography Open Database"}, "values": {"host_band_gap_eV": 7.0, "stable_charges": [1, 0, -1], "transition_levels": [{"charges": "+1/0", "above_valence_band_eV": 4.34, "below_conduction_band_eV": 2.66}, {"charges": "0/-1", "above_valence_band_eV": 6.32, "below_conduction_band_eV": 0.68}], "formation_energy_with_fermi_level_at_valence_band_top_eV": {"+1": -3.6, "0": 0.73, "-1": 7.05, "-2": 14.56}, "formation_energy_with_fermi_level_in_mid_gap_eV": -0.1, "growth_for_these_energies": {"favours_the_defect": "most", "chemical_potentials_from_elements_at_0_K_eV": {"Ti": -1.0, "Al": -1.3}, "in_equilibrium_with": ["solid Ti₂O₃ from the Materials Project"]}, "unpaired_electrons": {"+1": 0, "0": 1, "-1": 2}, "capture_of_a_carrier": {"charge_before": 0, "captures": "hole", "zero_phonon_line_eV": 4.34, "relaxation_energy_eV": 1.22, "mean_phonon_energy_meV": 89, "huang_rhys_factor": 13.7, "classical_barrier_to_nonradiative_capture_eV": 2.0, "emission_peak_if_radiative_eV": 3.12, "emission_width_at_300_K_eV": 0.8}}, "ground_state": {"method": "r²SCAN", "program": "our DFT code", "energy_above_hull_meV_per_atom": 25, "magnetic_order": "none"}, "notes_on_the_results": {"notes": ["Charges from +1 to −3 were calculated, in a supercell of 80 atoms whose images lie 9.6 Å apart. There, at one mean-value k-point, away from Γ, VASP relaxed 23 defect structures with PBEsol, and then, with r²SCAN, the best at each charge that the defect held. A relaxation stops, often at its first step in the second functional, once it is predicted to gain under 4 meV more in the first or 8 meV in the second, and that gain is counted. One that runs out of steps may have up to 50 meV left. The size correction (after Kumagai and Oba) uses a static permittivity of 11.0 to 11.5 by axis. Of three sites it is on the one that is lowest at a charge of +1, by 0.64 and 0.73 eV in PBEsol. Its other charges were started only there, and on another site its levels may differ. Of the four sites that Al has, only three were calculated.", "Aligned by the mean electrostatic potential, HSE06's valence-band top lies 0.92 eV below r²SCAN's, and its conduction-band bottom 0.08 eV above r²SCAN's, whose gap is 6.00 eV with the supercell's settings. Unless it is said below, a deep level stays put while those edges move, so its depth changes by that edge's shift.", "The formation energies and levels are from single points in our DFT code with r²SCAN, at the same k-point, on the structures that VASP relaxed: the perfect cell's and the defect's at charges of +1, 0, −1, −2 and −3. The elements' energies are our DFT code's too, as the chemical potentials are. The structures, the spins, the orbitals that decide which states count and the relaxation that follows a capture are VASP's. So are r²SCAN's own gap and band edges above, and the energy by which the perfect crystal traps a carrier, which therefore compares only roughly with the energies here.", "At a charge of +1, it has 6 O at 1.80 to 2.21 Å, where Al had 6 O at 1.81 to 2.19 Å. At a charge of 0, with one unpaired electron and 93% of the atoms' spin on one Ti, it has 6 O at 1.87 to 2.25 Å, where Al had 6 O at 1.81 to 2.19 Å. At a charge of −1, with two unpaired electrons and 95% of the atoms' spin on one Ti, it has 6 O at 2.00 to 2.30 Å, where Al had 6 O at 1.81 to 2.19 Å.", "At a charge of 0 the defect can capture a hole from the valence-band top, which frees 4.34 eV. The atoms then move, by 1.1 amu^½ Å in mass-weighted distance, and give 1.22 eV to phonons, so the emission peaks at 3.12 eV. Of that relaxation, 0.51 eV is the correction for the cell's size, mostly for the ions' polarisation beyond it. The motion and its forces are only those within the cell. By the forces that set off that motion, the phonons' mean energy is 89 meV, and so the Huang–Rhys factor is 14. That makes the band 0.77 eV wide at half its height in the cold, and 0.80 eV at 300 K. The two states' parabolas cross 2.0 eV up, which is the classical barrier to capture without light. Any error in HSE06's gap passes into these energies. Stiff modes rule the phonons' mean energy, so the Huang–Rhys factor is a lower bound. The hole is taken from its band's edge, though by this method it first traps itself in this crystal, by 1.28 eV, which would lower the zero-phonon line by as much. In our tests in GaN, this method's emission peaks were 0.15 to 0.9 eV too low.", "With the Fermi level at the valence-band top, the formation energy is 23.07 eV at a charge of −3. By these runs that charge is never stable, and in a larger cell the defect may not keep it.", "O₂ is taken as no richer than at 1000 K and 1 bar, and all else is at 0 K. With the Fermi level less than 3.60 eV above the valence-band top its energy is below zero, so it would form until it had pushed the Fermi level back.", "The remaining notes are on the crystal's structure and ground state.", "The crystal lies 25 meV per atom above another structure of this formula, a measured one (COD 2300448) in space group R-3c."]}, "run_times": {"this_property": ["Our DFT code, r²SCAN single point, 7 runs: from 15 s (80 atoms, 1 k-point) to 1.9 min (80 atoms, 1 k-point, spin-polarised) on 4 vCPUs, summing to 5.8 min.", "Our DFT code, HSE06 single point (40 atoms, 16 k-points): 67 s on 16 vCPUs (AMD EPYC).", "Our DFT code, r²SCAN single point with band energies (40 atoms, 54 k-points, bands at 4 k-points): 10 s on 16 vCPUs (AMD EPYC).", "Our DFT code, r²SCAN DFPT Γ-point phonons, permittivity and Born charges with their ground state (40 atoms, 24 k-points, further k-points of its own for the field's response): 94 s on 16 vCPUs (AMD EPYC).", "pydefect, finite-size charge corrections, 26 runs: 2 to 4 s each on 4 vCPUs, summing to 65 s.", "Its runs, timed or not, include those on the perfect crystal, and any on an element, but not those behind its hull of competing phases."]}}